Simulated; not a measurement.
{"series": "Co(CH3C(O)CHC(CH2)O)(acac)2* (acac is acetylacetonate, C5H7O2), on the clean faces of conductors", "what_changes": "the face", "about": "These values are gathered from the members' own records, and the series may have further members that aren't given here. A pair of members is compared in the methods that have both. The methods disagree on it if two put it in opposite orders, each by more than any stated margin, and it's otherwise too close to tell if one is within that margin. Signs are counted likewise. A percentage is null where the mean size is within the margin. Agreement between methods doesn't show that they're right.", "quantities": [{"quantity": "the energy of Co(solid) + 15 CH4(g) + 6 H2O(g) → Co(CH3C(O)CHC(CH2)O)(acac)2* + 26 H2(g), in eV", "methods_and_checks": ["Plane-wave PAW DFT. rev-vdW-DF2 made the structures and vibrations, from starts that learned potentials proposed, and r²SCAN+rVV10, optB88-vdW and RPBE are single points on those structures. optB88-vdW is close kin to rev-vdW-DF2, so their agreement shows little, and RPBE has no dispersion, so it binds large fragments too weakly. A star marks what is adsorbed. Each fragment is alone in its cell on a clean face, where a film that grows is crowded and rough. Energies are electronic, with no zero-point energy unless they say so. Against 9 binding energies of H, O and small molecules on Ru, Rh and Ir, derived from measurements, the mean absolute error was 0.33 eV (29% of the mean size) in rev-vdW-DF2, 0.49 (43%) in r²SCAN+rVV10, 0.33 (29%) in optB88-vdW and 0.29 (25%) in RPBE. In rev-vdW-DF2, all of them were too strong. RPBE's error is mostly that of NH₃ and two alkanes, which it binds too weakly or not at all. In rev-vdW-DF2, 7 differences between them of over 0.2 eV (0.61 on average) were 25% off, and 100% had the right sign. So rev-vdW-DF2 missed our pass mark (0.2 eV and 25%, with differences under 50% off and 85% right in sign). Trends between faces are barely tested. No measured case had a halogen, a precursor or a large ligand, or was on Mo or a compound. In all 26 whole reactions that were checked against tabulated enthalpies (of metal halides, carbonyls and RuO₄), all four methods put the way from the gaseous precursor to the film too far uphill, by a mean 1.6 to 1.9 eV a molecule (47% to 57% of the mean size). Their spread doesn't show this error, and how it's shared among the steps is unknown."], "members": [{"member": "CoAl(110)", "rev-vdW-DF2": 13.17, "r²SCAN+rVV10": 14.48, "optB88-vdW": 12.67, "RPBE": 21.16}, {"member": "CoSi(100)", "rev-vdW-DF2": 12.81, "r²SCAN+rVV10": 14.4, "optB88-vdW": 12.05, "RPBE": 19.9}, {"member": "CoSi₂(111)", "note": "In DFT 2 of its 5 starts didn't stay whole, and the lowest of those became Co(acac)2* + CH3C(O)CHC(CH2)O*, so this minimum may be a high and short-lived one, whose energy is no guide to how strongly the face binds it.", "rev-vdW-DF2": 14.42, "r²SCAN+rVV10": 15.87, "optB88-vdW": 13.63, "RPBE": 20.86}], "agreement": {"margin": 0.05, "all methods but RPBE": {"on_each_member's_sign": {"agree": 3, "disagree": 0}, "on_each_pair's_order": {"agree": 3, "disagree": 0}}, "all methods": {"on_each_member's_sign": {"agree": 3, "disagree": 0}, "on_each_pair's_order": {"agree": 2, "disagree": 1}}, "r²SCAN+rVV10 against rev-vdW-DF2": {"on_each_member's_sign": {"agree": 3, "disagree": 0}, "on_each_pair's_order": {"agree": 3, "disagree": 0}, "mean_difference": 1.45, "mean_absolute_difference_as_percent_of_the_mean_size": 10.8, "mean_absolute_difference_in_changes_between_members_as_percent_of_their_mean_size": 17.4}, "optB88-vdW against rev-vdW-DF2": {"on_each_member's_sign": {"agree": 3, "disagree": 0}, "on_each_pair's_order": {"agree": 3, "disagree": 0}, "mean_difference": -0.683, "mean_absolute_difference_as_percent_of_the_mean_size": 5.1, "mean_absolute_difference_in_changes_between_members_as_percent_of_their_mean_size": 18.0}, "RPBE against rev-vdW-DF2": {"on_each_member's_sign": {"agree": 3, "disagree": 0}, "on_each_pair's_order": {"agree": 2, "disagree": 1}, "mean_difference": 7.17, "mean_absolute_difference_as_percent_of_the_mean_size": 53.3, "mean_absolute_difference_in_changes_between_members_as_percent_of_their_mean_size": 96.3}}}]}